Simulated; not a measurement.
{"formula": "La2Pd5Zn4", "space_group": "Fmmm", "property": "orbital make-up of the electronic states", "method": {"name": "r²SCAN, with Löwdin's projections of the states", "program": "our DFT code", "known_error": "In our tests on 61 crystals, our DFT code and VASP agreed within 0.05 eV on a centre and 1 point on a share nine times in ten, but another choice of orbitals often changes a share by 10 to 60% of itself, and typically moves a centre by 0.1 eV, or by 0.3 for an early metal's d and 0.7 for a metal's p."}, "notes": ["Our DFT code projects the states on free atoms' orbitals, made orthogonal by Löwdin's method, and our own script averages over energy, so counts and shares are approximate.", "A shell's centre is the mean energy of the middle 80% of its filled states, over all its element's atoms, and its marks are the means around their 10% and 90% points. Its count includes its share of the bonds, so a formally empty shell has one too.", "In our tests against measurement (in arXiv:1505.05245 and arXiv:2007.11150), r²SCAN put the d states of Zn and Cd 1.6 to 3.2 eV too high.", "Energies are from the Fermi level, and states are counted down to −12 eV, or −17 for La 5d and Zn 3d. A shell may have gaps between its marks, so its centre is a mean and needn't be a level. Weight in a distant band can pull a mark far out, and the centre too.", "Densities of states are of both spins, and are converged to about 5%, except beside narrow peaks and in dips. Those at the Fermi level are averaged over about 0.1 eV, so beside a steep edge they take in its tail.", "The d shell of La is wide enough to take in part of the neighbours' states, so its weight in the filled states and at the Fermi level can be too high.", "The f shell of La is empty in the free atom, so its count is mixed in from other states, and its weight in the filled states and at the Fermi level depends much on the projection."], "caution": "Some of these results are doubtful; see the notes after them.", "values": {"filled_shells": {"La 5d": {"electrons_per_atom": 2.2, "centre_eV": -2.75, "lower_mark_eV": -6.0, "upper_mark_eV": -0.4}, "La 4f": {"electrons_per_atom": 0.2, "centre_eV": -2.05, "lower_mark_eV": -4.8, "upper_mark_eV": -0.2}, "Pd 4d": {"electrons_per_atom": 9.4, "centre_eV": -3.25, "lower_mark_eV": -4.9, "upper_mark_eV": -2.0}, "Zn 3d": {"electrons_per_atom": 10.0, "centre_eV": -7.44, "lower_mark_eV": -7.7, "upper_mark_eV": -6.9}}, "states_at_the_fermi_level_per_eV_per_atom": 0.41, "mean_states_per_eV_per_atom_in_ranges_from_the_fermi_level": {"−1.5 to 0 eV": 0.35, "−0.3 to 0 eV": 0.36, "0 to 0.3 eV": 0.56, "0 to 1.5 eV": 0.71}, "shares_at_the_fermi_level_percent": {"La 5d": 35, "Pd 4d": 14, "La 4f": 5, "Zn 3d": 1, "the rest": 44}, "states_at_the_fermi_level_per_eV_per_atom_of_its_element": {"La 5d": 0.81, "La 4f": 0.11, "Pd 4d": 0.13, "Zn 3d": 0.009}}, "structure": {"cell": {"a": 5.703, "b": 9.426, "c": 15.54}, "sites": [["La", "8i", 0, 0, 0.3676], ["Pd", "4a", 0, 0, 0], ["Pd", "8e", 0.25, 0.25, 0], ["Pd", "8f", 0.25, 0.25, 0.25], ["Zn", "16m", 0, 0.1562, 0.1292]], "relaxed_in": "r²SCAN", "starting_structure": "a calculated one from the Alexandria database"}, "ground_state": {"method": "r²SCAN", "program": "our DFT code", "energy_above_hull_meV_per_atom": 40, "magnetic_order": "none"}, "notes_on_the_results": {"notes": ["Within 1.5 eV of the Fermi level the density of states, per eV and atom and averaged over about 0.1 eV, is highest (1.03) at +1.30 eV. Within 1.5 eV of the Fermi level it is lowest (0.33) at −1.00 eV.", "The rest of the states lies in shells that aren't named, such as most elements' outer s, or in no orbital, as between the atoms. At the Fermi level it is so large that the named shells are a poor description. Most metals' empty p shells aren't projected on, so their neighbours' counts and shares take in part of that weight."]}, "run_times": {"this_property": ["Our DFT code, r²SCAN single point with density of states (11 atoms, 8×8×8 k-mesh, 14×14×14 k-mesh for the density of states): 49 s on 16 vCPUs (AMD EPYC)."]}}